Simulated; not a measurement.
{"material": "amorphous Si₆₂Zr₂₃B₁₅ oxide", "family": "silicate glasses and oxynitrides", "design": {"base": "Si", "second": "Zr", "second_percent": 23, "third": "B", "third_percent": 15, "fourth": null, "fourth_percent": 0, "nitrogen": 0}, "nominal_atomic_percent": {"B": 5.13, "O": 65.81, "Si": 21.2, "Zr": 7.86}, "method": "One cell of this glass, which learned potentials quenched from the melt and DFT then relaxed. One cell's values scatter about the glass's. Springs kept the hot anions from pairing. So fast a quench leaves more disorder than a real glass has, and the composition may really crystallise or unmix. VASP then calculated the cells in r²SCAN+rVV10 at one k-point, without spin. A cell counts as relaxed if no force is over 0.15 eV/Å. A learned potential proposes how the ions follow a strain or a field, and directions in which it slides are pinned. That can leave one cell's modulus a fifth too high. The moduli are Voigt's averages, an upper bound. Neighbours are counted within 1.32 times the cation's usual distance to its three nearest anions, and their means are over the cations. The mean bond length averages each kind of bond's median. The formation energy is from the elements' crystals and molecules, whose runs had their own cutoff and k-meshes, with no correction. The electrons' responses are plain r²SCAN's. The spectrum is of independent electrons on a finer mesh, with the empty bands raised by HSE06's shift. Tauc's line is fitted where α is 30,000 to 200,000 per cm, and no gap is given where it ends well below the cells' lowest transitions. The index is at 633 nm, from ε∞ in a finite field, with that spectrum's dispersion.", "check_against_measurements": {"summary": "Against measurements on dense films and bulk glasses of oxides and oxynitrides, this method's mean error, and its root-mean-square error in a change, were: density 1% low and 5% (45 cases); Young's modulus 18% low and 21% (29 cases); index 1% high and 3% (34 cases); dielectric constant κ 3% low and 37% (76 cases); Tauc gap 13% low and 23% (31 cases, and 1 with no value). Over amorphous materials of all sorts, they were 1% high and 2% for 50 bond lengths, and 1% high and 13% for 53 coordination numbers. No formation energy or thermal conductivity was compared.", "properties": {"density": {"bar": "met", "least_change_taken_as_resolved": "12%"}, "Young's modulus": {"bar": "missed, with an error in a change of 21% (23% among films), against a bar of 11% and 64% for predicting no change", "least_change_taken_as_resolved": "26%"}, "refractive index": {"bar": "missed, with an error in a change of 4.1% among films, against a bar of 3.5% and 19% for predicting no change", "least_change_taken_as_resolved": "7%"}, "dielectric constant κ": {"bar": "missed, with an error in a change of 37% (45% among films), against a bar of 15% and 90% for predicting no change", "least_change_taken_as_resolved": "57%"}, "Tauc gap": {"bar": "missed, with an error in a change of 23%, against a bar of 9% and 39% for predicting no change", "least_change_taken_as_resolved": "26%"}, "mean bond length": {"bar": "missed, with an error in a change of 2.7% among films, against a bar of 2% and 22% for predicting no change", "least_change_taken_as_resolved": "4%"}, "mean coordination number": {"bar": "missed, with an error in a change of 13% (15% among films), against a bar of 10% and 69% for predicting no change", "least_change_taken_as_resolved": "17%"}}}, "atoms_in_the_cell": {"B": 4, "O": 64, "Si": 21, "Zr": 8}, "density_g_per_cm3": 2.669, "youngs_modulus_gpa": 56.502, "mean_coordination": 4.212, "mean_bond_length_angstrom": 1.718, "formation_energy_ev_per_atom": -3.072, "bulk_modulus_gpa": 36.579, "shear_modulus_gpa": 22.736, "failures": [], "structure_from_the_learned_potential": {"cubic_cell_side_angstrom": 11.412, "positions_angstrom": {"B": [[0.429, 6.462, 0.087], [3.347, 10.88, 6.887], [2.568, 0.702, 8.92], [2.432, 9.684, 4.847]], "O": [[3.764, 9.786, 2.337], [4.494, 4.08, 9.113], [11.177, 10.377, 10.622], [10.47, 3.187, 11.071], [4.652, 10.598, 6.983], [2.133, 7.274, 3.091], [0.942, 7.702, 0.357], [6.899, 5.909, 2.715], [7.915, 4.491, 4.678], [7.732, 0.905, 8.167], [4.853, 3.579, 6.492], [1.86, 0.474, 10.051], [8.104, 0.07, 10.7], [8.195, 8.112, 2.722], [0.12, 6.007, 10.269], [6.288, 10.466, 2.081], [8.966, 10.636, 3.283], [2.613, 2.667, 4.516], [6.879, 7.346, 0.449], [4.064, 2.703, 11.24], [8.964, 10.057, 8.352], [3.695, 5.815, 4.615], [11.154, 0.935, 3.639], [11.069, 3.26, 2.178], [3.036, 8.509, 5.172], [5.371, 3.063, 3.4], [1.835, 10.468, 0.869], [2.728, 10.833, 5.624], [4.201, 0.158, 0.428], [9.385, 4.457, 8.537], [8.997, 9.81, 0.969], [9.917, 2.842, 5.819], [6.944, 4.052, 8.026], [8.917, 7.828, 10.33], [0.806, 4.109, 6.256], [9.342, 1.459, 1.38], [7.747, 6.49, 6.986], [9.512, 5.386, 2.683], [11.34, 2.694, 8.201], [5.856, 1.144, 10.095], [5.546, 8.009, 2.639], [5.224, 5.979, 7.534], [5.82, 8.295, 6.669], [7.646, 5.378, 10.308], [0.758, 1.417, 6.065], [9.406, 0.14, 6.166], [10.791, 8.692, 2.647], [7.154, 10.488, 6.363], [1.4, 6.611, 5.609], [7.701, 3.6, 2.179], [5.389, 9.881, 4.517], [0.404, 1.183, 0.648], [2.82, 0.853, 2.623], [6.221, 1.695, 1.227], [0.248, 5.636, 1.201], [3.285, 1.841, 8.795], [6.598, 7.533, 9.164], [10.305, 5.834, 5.866], [1.954, 3.801, 10.016], [0.429, 5.066, 3.804], [2.567, 11.17, 7.94], [7.547, 1.369, 3.422], [7.911, 2.725, 10.07], [1.574, 10.006, 3.86]], "Si": [[7.435, 1.212, 9.721], [11.404, 2.707, 6.602], [6.386, 7.106, 7.591], [8.342, 11.077, 7.276], [11.027, 4.857, 2.437], [7.527, 7.008, 10.406], [0.893, 11.346, 11.189], [6.906, 7.365, 2.071], [10.654, 2.27, 0.969], [7.996, 4.151, 9.317], [5.284, 9.563, 2.931], [5.061, 1.465, 0.051], [5.326, 4.391, 7.781], [9.311, 9.246, 2.491], [0.365, 5.398, 5.383], [8.05, 4.87, 3.117], [6.637, 2.495, 2.648], [5.75, 9.785, 6.091], [3.38, 3.136, 9.804], [3.197, 11.136, 1.608], [2.619, 7.005, 4.611]], "Zr": [[9.448, 1.096, 4.473], [8.748, 4.863, 6.459], [9.344, 9.757, 10.276], [11.411, 4.078, 9.644], [7.926, 0.097, 1.576], [1.607, 0.917, 4.316], [1.252, 8.647, 2.072], [4.078, 3.849, 4.696]]}}, "structure_relaxed_by_dft": {"cubic_cell_side_angstrom": 11.409, "positions_angstrom": {"B": [[0.412, 6.464, 0.098], [3.339, 10.877, 6.877], [2.565, 0.699, 8.916], [2.434, 9.691, 4.836]], "O": [[3.766, 9.792, 2.345], [4.491, 4.084, 9.101], [11.177, 10.378, 10.615], [10.477, 3.19, 11.071], [4.639, 10.57, 6.982], [2.116, 7.274, 3.1], [0.924, 7.714, 0.36], [6.903, 5.904, 2.73], [7.903, 4.448, 4.677], [7.745, 0.924, 8.16], [4.858, 3.562, 6.476], [1.88, 0.467, 10.062], [8.105, 0.07, 10.694], [8.185, 8.112, 2.723], [0.087, 5.996, 10.281], [6.291, 10.463, 2.075], [8.958, 10.645, 3.273], [2.586, 2.697, 4.518], [6.865, 7.334, 0.453], [4.059, 2.705, 11.228], [8.956, 10.057, 8.345], [3.721, 5.83, 4.615], [11.152, 0.942, 3.631], [11.081, 3.258, 2.189], [3.037, 8.516, 5.169], [5.358, 3.067, 3.376], [1.837, 10.472, 0.878], [2.728, 10.846, 5.607], [4.202, 0.157, 0.425], [9.385, 4.441, 8.53], [8.993, 9.81, 0.964], [9.913, 2.852, 5.826], [6.94, 4.037, 8.03], [8.911, 7.823, 10.335], [0.782, 4.115, 6.322], [9.343, 1.465, 1.402], [7.755, 6.465, 6.981], [9.521, 5.373, 2.714], [11.307, 2.628, 8.223], [5.851, 1.142, 10.075], [5.538, 8.005, 2.643], [5.231, 5.97, 7.514], [5.852, 8.295, 6.658], [7.65, 5.373, 10.305], [0.766, 1.42, 6.064], [9.413, 0.163, 6.157], [10.786, 8.699, 2.645], [7.146, 10.518, 6.36], [1.425, 6.592, 5.634], [7.699, 3.6, 2.162], [5.391, 9.889, 4.515], [0.403, 1.178, 0.654], [2.829, 0.865, 2.624], [6.22, 1.698, 1.206], [0.252, 5.648, 1.227], [3.28, 1.845, 8.786], [6.596, 7.519, 9.156], [10.299, 5.839, 5.852], [1.946, 3.804, 10.001], [0.452, 5.034, 3.831], [2.557, 11.177, 7.927], [7.525, 1.366, 3.406], [7.912, 2.722, 10.08], [1.568, 10.001, 3.848]], "Si": [[7.434, 1.212, 9.714], [11.388, 2.69, 6.624], [6.397, 7.097, 7.58], [8.349, 11.089, 7.266], [11.04, 4.855, 2.457], [7.52, 7.002, 10.406], [0.9, 11.343, 11.188], [6.898, 7.356, 2.075], [10.656, 2.273, 0.978], [7.996, 4.144, 9.318], [5.288, 9.562, 2.932], [5.056, 1.464, 0.036], [5.327, 4.382, 7.767], [9.302, 9.247, 2.49], [0.374, 5.39, 5.406], [8.051, 4.857, 3.121], [6.63, 2.498, 2.63], [5.755, 9.786, 6.089], [3.376, 3.14, 9.792], [3.203, 11.138, 1.61], [2.625, 7.008, 4.616]], "Zr": [[9.435, 1.101, 4.449], [8.76, 4.839, 6.448], [9.346, 9.75, 10.264], [11.399, 4.078, 9.621], [7.918, 0.104, 1.551], [1.609, 0.931, 4.315], [1.253, 8.656, 2.07], [4.075, 3.859, 4.683]]}}, "run_times": ["melt and quench on the learned potential PET-MAD-S 1.6 (with VASP's single points, to correct its pressure), 6 runs (97 to 102 atoms): 5,915 to 14,819 s each on 4 vCPUs (AMD EPYC).", "r²SCAN+rVV10 relaxation in VASP, 6 runs (97 to 102 atoms): 257 to 699 s each on 16 vCPUs (AMD EPYC, Intel Xeon).", "r²SCAN response to a field in VASP, 4 runs (97 to 102 atoms): 1,469 to 2,194 s each on 16 vCPUs (AMD EPYC, Intel Xeon).", "r²SCAN response to a field in VASP (again, by damped steps, as the Born charges had missed their sum rule) (102 atoms): 3,092 s on 16 vCPUs (AMD EPYC).", "r²SCAN+rVV10 force constants in VASP, 4 runs (97 to 102 atoms): 528 to 937 s each on 16 vCPUs (AMD EPYC).", "r²SCAN+rVV10 elastic constants in VASP, 6 runs (97 to 102 atoms): 743 to 1,724 s each on 16 vCPUs (AMD EPYC, Intel Xeon).", "HSE06 levels in VASP, 4 runs (97 to 102 atoms): 158 to 218 s each on 16 vCPUs (AMD EPYC, Intel Xeon).", "r²SCAN optical spectrum in VASP, 4 runs (97 to 102 atoms): 356 to 875 s each on 16 vCPUs (AMD EPYC, Intel Xeon)."]}